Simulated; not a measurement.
{"formula": "K2PrI5", "space_group": "Pnma", "property": "orbital make-up of the electronic states", "method": {"name": "r²SCAN+rVV10, with Löwdin's projections of the states", "program": "our DFT code", "known_error": "In our tests on 61 crystals, our DFT code and VASP agreed within 0.05 eV on a centre and 1 point on a share nine times in ten, but another choice of orbitals often changes a share by 10 to 60% of itself, and typically moves a centre by 0.1 eV, or by 0.3 for an early metal's d and 0.7 for a metal's p."}, "notes": ["Our DFT code projects the states on free atoms' orbitals, made orthogonal by Löwdin's method, and our own script averages over energy, so counts and shares are approximate.", "A shell's centre is the mean energy of the middle 80% of its filled states, over all its element's atoms, and its marks are the means around their 10% and 90% points. Its count includes its share of the bonds, so a formally empty shell has one too.", "Energies are from the valence-band top, and states are counted down to −17 eV. A shell may have gaps between its marks, so its centre is a mean and needn't be a level. Weight in a distant band can pull a mark far out, and the centre too.", "The shares of the highest filled and the lowest empty state are means over any states that are degenerate with them. Those within 0.3 eV can differ, since a flatter band nearby can outweigh that state.", "The rest of the states lies in shells that aren't named, such as most elements' outer s, or in no orbital, as between the atoms. Most metals' empty p shells aren't projected on, so their neighbours' counts and shares take in part of that weight.", "The d shell of Pr is wide enough to take in part of the neighbours' states, so its weight in the filled states can be too high.", "These states are calculated without spin–orbit coupling, which would split I 5p.", "The remaining notes are on the crystal's structure and ground state.", "Pr is calculated as trivalent, with its 4f electrons held in the core, so their moment and levels are left out. Its PAW file is pslibrary's, regenerated with an added f projector that was set by agreement with VASP.", "The gap in r²SCAN+rVV10 is usually too narrow, but the 4f levels that are left out, above all Pr's and Tb's, can really lie inside a wide gap, and make the real one narrower still.", "With spin–orbit coupling a gap in r²SCAN+rVV10 is usually too narrow, so it needn't be nearer the real one than the gap without.", "The ground state's values with spin–orbit coupling are our DFT code's without it, plus the changes that VASP finds in r²SCAN, since our DFT code can't add it with our PAW files that hold 4f electrons in the core."], "caution": "The crystal's structure or ground state is in some doubt; see the notes after the results.", "structure": {"cell": {"a": 14.179, "b": 9.82, "c": 9.051}, "sites": [["K", "8d", 0.1727, 0.0048, 0.0622], ["Pr", "4c", 0.0067, 0.25, 0.5834], ["I", "4c", 0.0048, 0.25, 0.941], ["I", "4c", 0.1863, 0.25, 0.3701], ["I", "4c", 0.2876, 0.25, 0.8373], ["I", "8d", 0.0776, 0.5471, 0.6736]], "relaxed_in": "r²SCAN+rVV10", "starting_structure": "a calculated one from the Materials Project"}, "values": {"filled_shells": {"K 3p": {"electrons_per_atom": 6.0, "centre_eV": -12.72, "lower_mark_eV": -12.8, "upper_mark_eV": -12.7}, "Pr 5d": {"electrons_per_atom": 1.8, "centre_eV": null, "lower_mark_eV": null, "upper_mark_eV": -0.7}, "I 5p": {"electrons_per_atom": 5.5, "centre_eV": -1.23, "lower_mark_eV": -2.4, "upper_mark_eV": -0.3}}, "shares_within_0.3_eV_of_the_valence_band_top_percent": {"I 5p": 97, "Pr 5d": 2, "the rest": 1}, "shares_within_0.3_eV_of_the_conduction_band_bottom_percent": {"Pr 5d": 83, "I 5p": 9, "the rest": 8}, "shares_of_the_highest_filled_state_percent": {"I 5p": 98, "Pr 5d": 1, "the rest": 1}, "shares_of_the_lowest_empty_state_percent": {"Pr 5d": 81, "I 5p": 7, "the rest": 11}}, "ground_state": {"method": "r²SCAN+rVV10", "program": "our DFT code", "energy_above_hull_meV_per_atom": 0, "magnetic_order_without_4f_moments": "none"}, "notes_on_the_results": {"notes": ["Part of Pr 5d lies far down, among the s bands, which pull its lower mark down to −8.9 eV, and can pull its centre too, which comes out at −2.19 eV, so neither is given as a value.", "The highest energy at which K 3p holds most of the states is −12.63 eV, and the next band begins 0.65 eV above that.", "The remaining notes are on the crystal's structure and ground state.", "The ground state's band edges weren't searched for again with spin–orbit coupling, so its gap with that may be too wide."]}, "run_times": {"this_property": ["Our DFT code, r²SCAN+rVV10 single point with density of states (32 atoms, 3×3×3 k-mesh, 144-point k-mesh for the density of states): 3.7 min on 16 vCPUs (AMD EPYC)."]}}